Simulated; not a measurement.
{"formula": "CsTlZnF6", "space_group": "Imma", "property": "band gap", "method": {"name": "HSE06, without phonons or spin–orbit coupling, but for the values that name the coupling", "program": "dft", "known_error": "In our tests on 31 oxides and halides of Zn, Cd, Ga, In, Ge, Sn or Sb, HSE06's gap was nearly always narrower than the measured one, by 0.55 eV on average."}, "notes": ["The change that spin–orbit coupling makes to the gap is from HSE06 made self-consistent with it."], "values": {"band_gap_eV": 3.68, "gap_type": "direct", "valence_top_at": "Γ", "conduction_bottom_at": "Γ", "least_direct_gap_eV": 3.68, "band_gap_with_spin_orbit_eV": 3.69, "least_direct_gap_with_spin_orbit_eV": 3.69}, "structure": {"cell": {"a": 7.533, "b": 7.953, "c": 10.785}, "sites": [["Cs", "4e", 0, 0.25, 0.5855], ["Tl", "4a", 0, 0, 0], ["Zn", "4c", 0.25, 0.25, 0.25], ["F", "4e", 0, 0.25, 0.2941], ["F", "4e", 0, 0.25, 0.9069], ["F", "16j", 0.2181, 0.0667, 0.1183]], "relaxed_in": "r²SCAN", "starting_structure": "a calculated one from the Alexandria database"}, "ground_state": {"method": "r²SCAN", "program": "dft", "energy_above_hull_meV_per_atom": 4, "band_gap_eV": 2.1, "band_gap_with_spin_orbit_eV": 2.11, "magnetic_order": "none"}, "run_times": {"this_property": ["HSE06 single point with band energies (18 atoms, 3×3×3 k-mesh, bands at 2 k-points): 16 s on 16 vCPUs (AMD EPYC).", "HSE06 single point (18 atoms, 16 k-points): 10 s on 16 vCPUs (AMD EPYC).", "HSE06+SOC single point (18 atoms, 16 k-points): 47 s on 16 vCPUs (AMD EPYC).", "Together these used 19 vCPU-minutes."]}}